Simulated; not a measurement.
{"formula": "Ba3YTi2O9", "space_group": "P-3m1", "property": "plasma frequency and Fermi velocity", "method": {"name": "r²SCAN", "program": "The DFT code and BoltzTraP2 26.3.1", "known_error": "In our tests on 28 metals, its plasma frequencies missed the measured ones by 13% in the median and were mostly too high, most of all in the magnets Fe and FeSn, at 1.7 and 2.6 times the measured."}, "notes": ["BoltzTraP2 interpolated the bands from 306 irreducible k-points. The sums over the Fermi surface are at 300 K, without spin–orbit coupling. The plasma frequency is Drude's, unscreened. All electrons are taken to have one mean free path λ, which isn't calculated. Correlations that make electrons heavier are left out.", "These are the figures of the magnetic order that is given, and can change much with that order.", "The remaining notes are on the crystal's structure and ground state.", "r²SCAN can give a metal moments that are too large, or that the real one lacks, and can choose the wrong order."], "caution": "The crystal's structure or ground state is in some doubt; see the notes after the results.", "structure": {"cell": {"a": 5.834, "c": 7.204}, "sites": [["Ba", "1a", 0, 0, 0], ["Ba", "2d", "1/3", "2/3", 0.32], ["Y", "1b", 0, 0, 0.5], ["Ti", "2d", "1/3", "2/3", 0.828], ["O", "3e", 0.5, 0, 0], ["O", "6i", 0.1767, 0.8233, 0.6842]], "relaxed_in": "r²SCAN", "starting_structure": "a calculated one from the Alexandria database"}, "values": {"plasma_frequency_eV": 1.28, "rms_fermi_velocity_1e5_m_per_s": 1.64, "resistivity_times_mean_free_path_1e-16_ohm_m2": 51.6, "lowest_plasma_frequency_eV": 0.74, "highest_plasma_frequency_eV": 1.48, "resistivity_times_mean_free_path_along_best_axis_1e-16_ohm_m2": 38.9, "resistivity_times_mean_free_path_along_worst_axis_1e-16_ohm_m2": 147, "spin_polarisation_of_current_percent": -100}, "ground_state": {"method": "r²SCAN", "program": "dft", "energy_above_hull_meV_per_atom": 44, "magnetic_order": "ferromagnetic", "kind_of_order_is_decided_in_this_method": false}, "notes_on_the_results": {"notes": ["The plasma frequency is 1.48 eV in the ab plane and 0.74 along c, with a root mean square of 1.28.", "The resistivity times λ is 38.9 × 10⁻¹⁶ Ω m² in the ab plane and 147 along c, with a harmonic mean of 51.6.", "The mean plasma frequency is 0.01 eV for the majority spin and 1.28 eV for the minority spin, which add in squares. In these sums the two spins have 0.00 and 0.33 states per eV and atom. With one relaxation time, the current's spin polarisation is 100%, in favour of the minority spin.", "The remaining notes are on the crystal's structure and ground state.", "The magnetic order is undecided, since the lowest states are too close to rank with confidence.", "The ground state's Fermi level lies about 0.2 eV below a gap of about 2.9 eV, with 1 hole between them for every 15 atoms. The crystal's carriers and moments are those of holes in its anions' p bands. A functional without exact exchange spreads such holes too far, and so can a hybrid on the same symmetric structure. A real crystal would probably trap them, on single anions or in bonds between two, and not be a magnetic metal."]}, "run_times": {"this_property": ["r²SCAN single point with band energies, 5 runs (15 atoms, 486 k-points, spin-polarised): from 19 s (bands at 55 k-points) to 31 s (bands at 320 k-points) on 16 vCPUs (AMD EPYC), summing to 2.2 min.", "BoltzTraP2, band interpolation and Boltzmann transport, 3 runs (15 atoms): from 4 s (12 bands, 101 irreducible k-points) to 5 s (13 bands, 306 irreducible k-points) on 4 vCPUs (AMD EPYC), summing to 14 s.", "Together these used 36 vCPU-minutes."]}}